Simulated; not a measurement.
{"formula": "C16H28Cl2F6P2Pd", "space_group": "P-1", "property": "electric field gradients and quadrupole couplings", "method": {"name": "r²SCAN+rVV10", "program": "dft", "known_error": "In our tests on 74 crystals, 83 quadrupole couplings of various elements lay typically 10% from the measured ones, and within 25% four times in five, though small ones can be far off."}, "notes": ["The gradients are for atoms at rest. Vzz is the tensor's principal value of largest size. A coupling is the size of eQVzz/h, for the isotope's tabulated quadrupole moment Q (Stone, IAEA, INDC(NDS)-0833, 2021). A site's number counts its element's sites in the structure's order.", "Our tests had no ²H. Where water or a CH₃, NH₃ or NH₄ group turns, a measured coupling is an average, and can be far smaller.", "The remaining notes are on the crystal's structure and ground state.", "In a crystal of molecules, the gap in r²SCAN+rVV10 was typically 35 to 45% narrower than by G₀W₀ in our tests."], "caution": "Some of these results are doubtful; see the notes after them.", "values": {"sites": {"Pd": {"Vzz_1e21_V_per_m2": null}, "C1": {"Vzz_1e21_V_per_m2": 4.78, "asymmetry": 0.09}, "C2": {"Vzz_1e21_V_per_m2": 4.35, "asymmetry": 0.3}, "C3": {"Vzz_1e21_V_per_m2": 0.97, "asymmetry": 0.49}, "C4": {"Vzz_1e21_V_per_m2": 1.07, "asymmetry": 0.17}, "C5": {"Vzz_1e21_V_per_m2": 1.22, "asymmetry": 0.71}, "C6": {"Vzz_1e21_V_per_m2": 1.07, "asymmetry": 0.39}, "C7": {"Vzz_1e21_V_per_m2": 0.85, "asymmetry": 0.19}, "C8": {"Vzz_1e21_V_per_m2": 1.11, "asymmetry": 0.24}, "P": {"Vzz_1e21_V_per_m2": -7.2, "asymmetry": 0.92}, "H1": {"Vzz_1e21_V_per_m2": 2.79, "asymmetry": 0.03, "isotope": "2H", "quadrupole_coupling_size_MHz": 0.193, "highest_NQR_line_MHz": 0.146}, "H2": {"Vzz_1e21_V_per_m2": 2.79, "asymmetry": 0.03, "isotope": "2H", "quadrupole_coupling_size_MHz": 0.193, "highest_NQR_line_MHz": 0.146}, "H3": {"Vzz_1e21_V_per_m2": 2.78, "asymmetry": 0.05, "isotope": "2H", "quadrupole_coupling_size_MHz": 0.192, "highest_NQR_line_MHz": 0.146}, "H4": {"Vzz_1e21_V_per_m2": 2.79, "asymmetry": 0.04, "isotope": "2H", "quadrupole_coupling_size_MHz": 0.193, "highest_NQR_line_MHz": 0.147}, "H5": {"Vzz_1e21_V_per_m2": 2.8, "asymmetry": 0.03, "isotope": "2H", "quadrupole_coupling_size_MHz": 0.193, "highest_NQR_line_MHz": 0.147}, "H6": {"Vzz_1e21_V_per_m2": 2.81, "asymmetry": 0.03, "isotope": "2H", "quadrupole_coupling_size_MHz": 0.194, "highest_NQR_line_MHz": 0.147}, "H7": {"Vzz_1e21_V_per_m2": 2.77, "asymmetry": 0.03, "isotope": "2H", "quadrupole_coupling_size_MHz": 0.192, "highest_NQR_line_MHz": 0.145}, "H8": {"Vzz_1e21_V_per_m2": 2.75, "asymmetry": 0.04, "isotope": "2H", "quadrupole_coupling_size_MHz": 0.19, "highest_NQR_line_MHz": 0.145}, "H9": {"Vzz_1e21_V_per_m2": 2.69, "asymmetry": 0.02, "isotope": "2H", "quadrupole_coupling_size_MHz": 0.186, "highest_NQR_line_MHz": 0.14}, "H10": {"Vzz_1e21_V_per_m2": 2.74, "asymmetry": 0.01, "isotope": "2H", "quadrupole_coupling_size_MHz": 0.189, "highest_NQR_line_MHz": 0.142}, "H11": {"Vzz_1e21_V_per_m2": 2.73, "asymmetry": 0.04, "isotope": "2H", "quadrupole_coupling_size_MHz": 0.189, "highest_NQR_line_MHz": 0.143}, "H12": {"Vzz_1e21_V_per_m2": 2.81, "asymmetry": 0.03, "isotope": "2H", "quadrupole_coupling_size_MHz": 0.194, "highest_NQR_line_MHz": 0.147}, "H13": {"Vzz_1e21_V_per_m2": 2.8, "asymmetry": 0.04, "isotope": "2H", "quadrupole_coupling_size_MHz": 0.193, "highest_NQR_line_MHz": 0.147}, "H14": {"Vzz_1e21_V_per_m2": 2.82, "asymmetry": 0.03, "isotope": "2H", "quadrupole_coupling_size_MHz": 0.195, "highest_NQR_line_MHz": 0.148}, "Cl": {"Vzz_1e21_V_per_m2": 20.9, "asymmetry": 0.15, "Vzz_axis": "towards a neighbouring Pd", "isotope": "35Cl", "quadrupole_coupling_size_MHz": 41.2, "highest_NQR_line_MHz": 20.7}, "F1": {"Vzz_1e21_V_per_m2": 29.6, "asymmetry": 0.05}, "F2": {"Vzz_1e21_V_per_m2": 27.1, "asymmetry": 0.11}, "F3": {"Vzz_1e21_V_per_m2": 27.6, "asymmetry": 0.06}}}, "structure": {"cell": {"a": 8.051, "b": 8.07, "c": 9.014, "alpha": 81.79, "beta": 77.78, "gamma": 70.93}, "sites": [["Pd", "1a", 0, 0, 0], ["C", "2i", 0.0883, 0.216, 0.6426], ["C", "2i", 0.068, 0.6578, 0.3381], ["C", "2i", 0.2158, 0.3752, 0.9086], ["C", "2i", 0.2436, 0.788, 0.6468], ["C", "2i", 0.3342, 0.2096, 0.8319], ["C", "2i", 0.3478, 0.8891, 0.6999], ["C", "2i", 0.4549, 0.2529, 0.6871], ["C", "2i", 0.4722, 0.7726, 0.8062], ["P", "2i", 0.195, 0.0829, 0.7959], ["H", "2i", 0.1296, 0.4639, 0.833], ["H", "2i", 0.133, 0.3439, 1.0142], ["H", "2i", 0.1617, 0.8666, 0.5642], ["H", "2i", 0.1555, 0.7445, 0.7426], ["H", "2i", 0.2995, 0.4459, 0.9351], ["H", "2i", 0.3379, 0.6719, 0.5936], ["H", "2i", 0.3774, 0.3301, 0.6008], ["H", "2i", 0.3962, 0.731, 0.9123], ["H", "2i", 0.4164, 0.1229, 0.9115], ["H", "2i", 0.4276, 0.939, 0.6007], ["H", "2i", 0.4406, 0.1619, 0.1658], ["H", "2i", 0.4427, 0.3446, 0.2507], ["H", "2i", 0.4689, 0.6692, 0.2853], ["H", "2i", 0.4484, 0.8646, 0.3611], ["Cl", "2i", 0.19, 1.0011, 0.1589], ["F", "2i", 0.1721, 0.1875, 0.497], ["F", "2i", 0.1461, 0.5628, 0.4497], ["F", "2i", 0.1637, 0.6123, 0.2049]], "relaxed_in": "r²SCAN+rVV10", "starting_structure": "a measured one from the Crystallography Open Database"}, "ground_state": {"method": "r²SCAN+rVV10", "program": "dft", "energy_above_hull_meV_per_atom": 191, "magnetic_order": "none"}, "notes_on_the_results": {"notes": ["In 10²¹ V/m², Vzz comes out as +6.11 (asymmetry 0.08) at Pd. That isn't given as a value, since it's what is left of large parts that cancel, on which our codes have disagreed.", "By Löwdin's projections, Cl's p orbital along the axis of Vzz holds 1.62 electrons, and the two across it 1.96 each on average. These counts move charge from anions to cations, so they compare only between sites with like neighbours, and to about 0.03 electron. In our tests such counts followed large changes of a gradient, but not always those of about 10%.", "Where the asymmetry is near 1, Vzz's sign and axis say little.", "The remaining notes are on the crystal's structure and ground state.", "Its volume ends 6% smaller than in the measured structure from which it began. The calculation leaves out thermal and zero-point expansion."]}, "run_times": {"this_property": ["r²SCAN+rVV10 single point with electric field gradients (55 atoms, 80 k-points): 47 s on 16 vCPUs (Intel Xeon).", "r²SCAN+rVV10 single point (55 atoms, 80 k-points): 20 s on 16 vCPUs (AMD EPYC).", "Together these used 18 vCPU-minutes."]}}